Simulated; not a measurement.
{"formula": "SrClF", "space_group": "P4/nmm", "property": "relaxed structure and ground state", "method": {"name": "r²SCANh", "program": "dft", "in_general": "The crystal is relaxed with density functional theory in a plane-wave PAW code, using r²SCANh, a hybrid of r²SCAN with a tenth of exact exchange, with spin. DFT starts from a learned potential's guess (PET-MAD or PET-OMat) where that lies near the starting structure, and from the starting structure too where the guess goes far. A few collinear magnetic orders are tried wherever a moment survives, and the relaxation keeps the starting symmetry unless such an order lowers it. All this is at 0 K, for perfectly ordered crystals, without zero-point energy, spin–orbit coupling, a Hubbard U or long-range dispersion forces. Here r²SCAN relaxes each crystal first and searches its magnetic orders. r²SCANh then relaxes it again on a coarser k-mesh, and its energy is corrected to the usual mesh by the change that r²SCAN shows between the two. That leaves an error of about 2 meV per atom in an insulator, and up to 20 in a metal. Where both functionals give a crystal no moments and a gap of over 0.15 eV, and r²SCAN shows that the coarser mesh displaces its structure, that is corrected in the same way."}, "structure": {"origin_choice": 2, "cell": {"a": 4.119, "c": 6.971}, "sites": [["Sr", "2c", 0.25, 0.25, 0.1999], ["Cl", "2c", 0.25, 0.25, 0.6457], ["F", "2a", 0.75, 0.25, 0]], "relaxed_in": "r²SCANh", "starting_structure": "a measured one from the Crystallography Open Database", "before_relaxation": {"space_group": "P4/nmm", "origin_choice": 2, "cell": {"a": 4.126, "c": 6.958}, "sites": [["Sr", "2c", 0.25, 0.25, 0.2015], ["Cl", "2c", 0.25, 0.25, 0.6429], ["F", "2a", 0.75, 0.25, 0]]}}, "values": {"volume_Å3_per_atom": 19.72, "density_g_per_cm3": 3.99, "formation_energy_eV_per_atom": -3.635, "band_gap_eV": 7.3, "least_direct_gap_eV": 7.3, "magnetic_order": "none"}, "measured": ["Measured at an unlisted temperature: a = 4.126 Å and c = 6.958 Å (Sauvage, Acta Crystallographica B, 1974; COD 9013892). The relaxed volume is 0.1% smaller. In the measured cell, the relaxed fractional coordinates put every atom within 0.02 Å of its measured place."], "notes_on_the_results": {"notes": ["Relaxed SrClF: space group P4/nmm, 6 atoms in the primitive cell, 19.72 Å³ per atom, 3.99 g/cm³", "Neighbours: Sr has 4 F at 2.49 Å and 5 Cl at 3.11 Å [1 more Cl at 3.86 Å]. Cl has 5 Sr at 3.11 Å. F has 4 Sr at 2.49 Å.", "Formation energy: −3.635 eV per atom, from fcc Sr (space group Fm-3m, ferromagnetic in the lowest state that our search found in r²SCANh, unlike the real metal; the moments lower it by about 15 meV per atom), Cl₂ molecules and F₂ molecules.", "Magnetism: no moments.", "r²SCAN had relaxed the crystal to 19.78 Å³ per atom.", "Band gap (r²SCANh): 7.30 eV, direct, at Γ. On this structure r²SCAN's gap is 6.51 eV, and direct."]}, "run_times": {"this_calculation": ["r²SCAN single point, 4 runs (6 atoms): from 3 s (32 k-points) to 7 s (384 k-points) on 4 vCPUs (Intel Xeon), summing to 20 s.", "r²SCAN relaxation (6 atoms, 72 k-points, 5 steps): 7 s on 4 vCPUs (Intel Xeon).", "r²SCANh relaxation (6 atoms, 32 k-points, 4 steps): 8 s on 16 vCPUs (AMD EPYC).", "r²SCAN single point with band energies, 2 runs (6 atoms, 72 k-points): 3 s (bands at 3 k-points) and 5 s (bands at 66 k-points) on 4 vCPUs (Intel Xeon).", "r²SCANh single point (6 atoms, 75 k-points): 7 s on 16 vCPUs (AMD EPYC).", "Together these used 6.3 vCPU-minutes."]}}